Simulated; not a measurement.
{"formula": "MgSiO3", "space_group": "C2/c", "property": "point defect", "of": {"defect": "P on Si's site"}, "method": {"name": "DD-RSH-CAM supercell at one k-point, with the atoms held where r²SCAN left them after a search in PBEsol, and corrected for its size", "program": "VASP 6.6.1, with our DFT code for the band gap and the permittivities, and pydefect 0.10.1 for the correction", "known_error": "Seventeen donors' levels were 0.19 eV from measured ones on average, but the six deeper than 0.1 eV were 0.4 off and the worst 1.7."}, "notes": ["Charges from +1 to −1 were calculated, in a supercell of 80 atoms whose images lie 10.1 Å apart. There, at one mean-value k-point, away from Γ, VASP relaxed twelve defect structures with PBEsol, and then, with r²SCAN, the best at each charge that the defect held. A relaxation stops, often at its first step in the second functional, once it is predicted to gain under 4 meV more in the first or 8 meV in the second, and that gain is counted. One that runs out of steps may have up to 50 meV left. The size correction (after Kumagai and Oba) uses a static permittivity of 6.0 to 7.0 by axis.", "Only the nearest neighbours are listed, so longer bonds may be left out.", "In our tests on nine oxides of Zn, Cd or main-group metals, DD-RSH-CAM's gap was always wider than the measured one, by 0.7 eV on average. So this gap may be too wide, and levels may lie nearer one edge or both than is given.", "The remaining notes are on the crystal's structure and ground state.", "The gap in r²SCAN is typically 20 to 30% too narrow, by our tests."], "caution": "Some of these results are doubtful; see the notes after them.", "values": {"host_band_gap_eV": 9.08, "stable_charges": [1, -1], "transition_levels": [{"charges": "+1/-1", "above_valence_band_eV": 6.99, "below_conduction_band_eV": 2.09}]}, "structure": {"cell": {"a": 10.064, "b": 8.719, "c": 5.309, "beta": 112.5}, "sites": [["Mg", "4e", 0, 0.0976, 0.25], ["Mg", "4e", 0, 0.7378, 0.25], ["Si", "8f", 0.2081, 0.4097, 0.2039], ["O", "8f", 0.1183, 0.0931, 0.6647], ["O", "8f", 0.1222, 0.2521, 0.1579], ["O", "8f", 0.1513, 0.4709, 0.8827]], "relaxed_in": "r²SCAN", "starting_structure": "a calculated one from the Materials Project"}, "ground_state": {"method": "r²SCAN", "program": "our DFT code", "energy_above_hull_meV_per_atom": 7, "magnetic_order": "none"}, "notes_on_the_results": {"notes": ["VASP then ran DD-RSH-CAM on three of the defect's structures and on the perfect cell, with the atoms held. Those are the states that were stable in r²SCAN or might become so, and the hybrid hasn't tested any other charge. The valence-band top is the perfect cell's highest level, moved by r²SCAN's step from its k-point to the true top, and the gap of 9.1 eV is DD-RSH-CAM's by our DFT code. DD-RSH-CAM's share of exact exchange falls from 100% at short range to 37% at long range, which is the inverse of the crystal's electronic permittivity, and is half way between at 0.3 Å.", "As the Fermi level rises through the gap, the defect's charge goes from +1 to −1. (+1/−1) lies 6.99 eV above the valence-band top and 2.09 eV below the conduction-band bottom. It takes more than one electron at once (negative U), and there the charge 0 lies 0.85 eV higher.", "Counting from the valence-band top, the study from r²SCAN's energies, in HSE06's gap of 6.6 eV, has (+1/−1) at 5.02 eV. That puts (+1/−1) 1.56 eV below HSE06's conduction-band bottom.", "At a charge of +1, it has 4 O at 1.51 to 1.58 Å, where Si had 4 O at 1.59 to 1.67 Å. At a charge of −1, it has 3 O at 1.58 to 1.65 Å, where Si had 4 O at 1.59 to 1.67 Å (of which 1 O is now 2.66 Å away), and lies 0.3 Å off the site, and one O atom has moved 1.4 Å away from the defect's site.", "At a charge of +1, DD-RSH-CAM leaves a force of 0.9 eV/Å, net of any in the perfect cell, on an atom, so that state might gain up to some tenths of an eV by relaxing.", "At a charge of +1 at least one starting structure didn't settle, or rearranged the whole cell, and is left out.", "The remaining notes are on the crystal's structure and ground state.", "The crystal lies 7 meV per atom above another structure of this formula, a measured one (COD 1548551) in space group P2_1/c."]}, "run_times": {"this_property": ["Our DFT code, r²SCAN DFPT permittivity and Born charges with their ground state (20 atoms, 45 k-points, further k-points of its own for the field's response): 19 s on 4 vCPUs (AMD EPYC 9R45).", "Our DFT code, RPA@r²SCAN dielectric matrix at one q-point with its ground state (20 atoms, 3 k-points, 898 empty bands, 150 eV screening cutoff): 15 s on 16 vCPUs (AMD EPYC).", "Our DFT code, DD-RSH-CAM single point (20 atoms, 30 k-points): 56 s on 16 vCPUs (AMD EPYC).", "Our DFT code, DD-RSH-CAM's screened stand-in single point with band energies (20 atoms, 30 k-points, bands at 1 k-point): 64 s on 16 vCPUs (AMD EPYC).", "Our DFT code, r²SCAN single point (20 atoms, 45 k-points): 10 s on 4 vCPUs (AMD EPYC 7R43).", "Our DFT code, HSE06 single point with band energies (20 atoms, 30 k-points, bands at 1 k-point): 41 s on 16 vCPUs (AMD EPYC).", "Our DFT code, r²SCAN single point with band energies (20 atoms, 100 k-points, bands at 4 k-points): 12 s on 4 vCPUs (AMD EPYC).", "Our DFT code, r²SCAN DFPT Γ-point phonons, permittivity and Born charges with their ground state (20 atoms, 45 k-points, further k-points of its own for the field's response): 2.0 min on 4 vCPUs (Intel Xeon Platinum 8488C).", "pydefect, finite-size charge corrections, 12 runs: 2 to 3 s each on 4 vCPUs, summing to 27 s.", "Its runs, timed or not, include those on the perfect crystal, and the semilocal search for the defect's structures."]}}